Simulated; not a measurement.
{"film": "amorphous Ga–Zn oxide (Ga:Zn = 2:1)", "defect": "one added H", "method": "Plane-wave PAW DFT in VASP 6.6.1, with the potentials In_d, Ga_d_GW, Zn, O and H, at 450 eV, in a periodic amorphous cell of about 72 metal atoms, made self-consistent at the one k-point (¼, ¼, ¼). Each run begins with a rough one in PBEsol, which in a charged cell gives a BRMIX warning, as it starts from neutral atoms. Every run is a single point at a structure that r²SCAN relaxed in our DFT code, in a cell that a learned potential had quenched. A defect's structure is a minimum from a search about one site. It needn't be the lowest there, nor its charge the stable one. The cell has one defect for about 100 O, and a uniform background cancels any charge. Its O are matched to the perfect film's by the least movement, which also names any vacant site, and a distance from the defect is from the nearest of that site and its H. The O K edge is the absorption of X-rays by one O's 1s electron, in the dipole approximation, as the mean of three polarisations. The cell is made self-consistent, without spin, with a whole 1s electron or half of one taken from that O and from the cell, in the meta-GGA r²SCAN or LAK. With that density held, the empty levels are found at four special k-points. A line's energy is its level, plus the cost in total energy of the whole hole in the same functional, plus one constant for each method, which puts crystalline ZnO's highest peak at 537.6 eV, the median of seven published spectra, which span 1.1 eV. Lines are Gaussians, 1 eV wide at half height, and there are no vibrations or excitations of a second electron. Everything is for 528 to 548 eV. The edge is where the cross-section first reaches 0.25 Mb, the mean energy is weighted by it, and a peak is a maximum that stands out by 3% of the highest. An initial-state shift is the depth of r²SCAN's 1s level with no hole, less the mean in the perfect cell. For that, the levels of the half of the atoms that lie furthest from the defect are aligned with the perfect cell's. The O is the hydroxyl's, or at a vacancy the one within 4 Å whose level the vacancy changes most, up or down. It's compared with the O at the same site of the perfect film. A film's spectrum would be the mean over all its O. The initial-state shifts aren't corrected for the charged defect's periodic images or background. In, Ga and Zn count as bonded to O within 2.65, 2.35 and 2.5 Å, and to H within 2.45, 2.2 and 2.25, and H to O within 1.3.", "film's_making": "The film is modelled by 8 cubic, periodic and stoichiometric cells of 168 atoms, with no surface and no hydrogen of their own. A learned potential cooled each from a melt, at 10 K/ps from 1,900 to 700 K, at no pressure. r²SCAN relaxed the cells to zero pressure, though a cube keeps a shear stress of about 1 GPa, and aged them: it put a vacancy (neutral, and +2) or a proton at each O, or a hydride beside each metal atom, relaxed, undid that and relaxed again, and kept any form that was over 0.04 eV lower with no O–O or metal–metal bond. A wider search can still find lower ones. A sputtered or ALD film isn't made so, and its structure may differ.", "known_errors": "At three sites in r²SCAN with a whole hole, a 3×3×3 mesh in place of the four k-points changed the cross-section by 1% on average, and moved the edge and peaks by at most 0.1 eV, though a faint peak can come or go. No larger cell was tried, and no second code has repeated a spectrum.", "lab_check": "Six measured peaks of crystalline β-Ga₂O₃, In₂O₃ and Mg(OH)₂ were compared with our nearest ones. On the scale that we had fixed beforehand, from the highest peaks of ZnO and MgO, r²SCAN's with a whole hole were 1.0 eV off on average, or 30% of the peaks' spacing, which misses our bar of 15%. That matched different peaks of MgO, so after seeing the spectra we set the scale here on ZnO alone. On it the miss is 0.5 eV (15%) with a whole hole in either functional, which is no fresh test. Half a hole does as well on the oxides, but gives no separate first peak in the hydroxide. The heights weren't checked, and we found no measured spectrum of a film like these or of a defect.", "series": "O K edges: added H atoms in amorphous Ga–Zn oxide (Ga:Zn = 2:1)", "cell": {"name": "cell 5, site 152", "atoms_with_no_defect": "Ga48 Zn24 O96", "side_Å": 12.79, "film's_density_g/cm³": 5.08}, "charge": "+1", "hydrogen_is": "a hydroxyl", "atoms_within_4_Å_of_the_defect_or_described_below,_by_their_numbers_in_this_cell,_xyz_in_Å": "H 168: 0.00 0.00 0.00; O 151: -0.38 -0.78 -0.43; O 142: -0.38 1.78 -1.05; Ga 41: -1.26 0.14 -1.88; Zn 63: 1.03 -2.41 -0.08; Zn 49: -2.02 -1.36 0.98; O 159: -0.65 -1.07 2.63; Ga 16: 1.31 2.57 -0.74; O 126: 2.77 -1.21 -0.43; O 95: -1.28 2.17 1.75; O 133: 1.67 2.43 1.07; O 128: -0.90 -3.03 0.81; Zn 56: -1.61 2.91 -0.06; O 121: -3.14 0.18 1.35; Ga 5: 0.96 -0.19 3.32; O 129: 2.54 0.07 2.50; O 90: -0.55 0.80 -3.45; O 107: -3.10 0.59 -1.70; Zn 62: 3.03 0.14 -1.92; Ga 25: 0.32 2.72 2.36; O 98: 2.50 1.90 -1.93; O 120: 1.63 -2.77 1.87; O 144: -2.12 -1.39 -2.74; Ga 47: -0.08 -2.86 2.50; Zn 59: 3.68 -0.73 1.19; O 81: -0.01 -3.17 -2.42; Ga 18: -2.62 1.34 2.70", "O": "atom 151", "is": "a hydroxyl's O", "neighbours_(and_how_many_O_each_metal_has)": "Ga at 1.93 Å (5 O), Zn at 2.18 Å (5 O), Zn at 2.24 Å (5 O); H at 0.971 Å", "from_the_defect_Å": 0.97, "in_the_perfect_film": "Ga at 1.85 Å (5 O), Zn at 1.93 Å (4 O), Zn at 2.02 Å (4 O)", "moved_from_there_Å": 0.43, "initial-state_shift_in_r²SCAN_eV": 1.17, "of_which_the_change_from_the_perfect_film_eV": 1.41, "absorption_in_the_perfect_film": {"cross-section_in_Mb_at_every_0.5_eV_from_528_eV": {"r²SCAN, whole hole": "0.00 0.00 0.00 0.00 0.00 0.00 0.02 0.08 0.21 0.51 0.95 1.16 1.19 1.19 1.03 0.81 0.67 0.61 0.57 0.56 0.54 0.49 0.46 0.51 0.53 0.50 0.49 0.49 0.46 0.42 0.43 0.46 0.42 0.37 0.35 0.35 0.37 0.40 0.43 0.42 0.43", "r²SCAN, half a hole": "0.00 0.00 0.00 0.00 0.00 0.01 0.04 0.11 0.23 0.44 0.64 0.80 1.06 1.34 1.37 1.12 0.93 0.81 0.76 0.75 0.69 0.59 0.58 0.61 0.62 0.64 0.66 0.61 0.52 0.49 0.55 0.57 0.51 0.44 0.41 0.41 0.43 0.46 0.47 0.48 0.49", "LAK, whole hole": "0.00 0.00 0.00 0.00 0.00 0.01 0.04 0.10 0.26 0.60 1.02 1.16 1.20 1.17 0.96 0.74 0.63 0.59 0.55 0.53 0.52 0.47 0.45 0.49 0.52 0.49 0.47 0.46 0.44 0.40 0.42 0.44 0.41 0.36 0.34 0.34 0.36 0.39 0.41 0.41 0.42"}, "peaks_in_eV_(and_Mb)": {"r²SCAN, whole hole": "534.2 (1.20), 539.9 (0.53), 543.4 (0.46)", "r²SCAN, half a hole": "534.8 (1.40), 540.9 (0.66), 543.4 (0.57)", "LAK, whole hole": "534.1 (1.21), 539.9 (0.52), 543.4 (0.44)"}, "edge_eV": {"r²SCAN, whole hole": 532.09, "r²SCAN, half a hole": 532.06, "LAK, whole hole": 531.98}, "mean_energy_eV": {"r²SCAN, whole hole": 538.53, "r²SCAN, half a hole": 538.84, "LAK, whole hole": 538.43}}, "absorption_with_the_defect": {"cross-section_in_Mb_at_every_0.5_eV_from_528_eV": {"r²SCAN, whole hole": "0.00 0.00 0.00 0.00 0.00 0.00 0.00 0.00 0.00 0.01 0.03 0.10 0.25 0.65 1.32 1.87 1.97 1.51 0.99 0.70 0.55 0.53 0.61 0.67 0.63 0.55 0.51 0.55 0.59 0.55 0.52 0.52 0.47 0.45 0.46 0.43 0.42 0.41 0.41 0.45 0.47", "r²SCAN, half a hole": "0.00 0.00 0.00 0.00 0.00 0.00 0.00 0.00 0.00 0.01 0.02 0.07 0.19 0.39 0.61 0.89 1.37 1.72 1.64 1.20 0.81 0.71 0.77 0.85 0.84 0.73 0.68 0.71 0.69 0.61 0.63 0.67 0.63 0.61 0.58 0.56 0.53 0.49 0.52 0.55 0.55", "LAK, whole hole": "0.00 0.00 0.00 0.00 0.00 0.00 0.00 0.00 0.00 0.01 0.05 0.14 0.29 0.74 1.46 1.93 1.83 1.33 0.89 0.66 0.54 0.52 0.59 0.64 0.60 0.54 0.49 0.53 0.57 0.53 0.50 0.51 0.47 0.42 0.43 0.43 0.43 0.42 0.41 0.42 0.45"}, "peaks_in_eV_(and_Mb)": {"r²SCAN, whole hole": "535.8 (2.00), 539.5 (0.67), 542.0 (0.59)", "r²SCAN, half a hole": "536.6 (1.74), 539.7 (0.86), 543.4 (0.67)", "LAK, whole hole": "535.6 (1.97), 539.5 (0.64), 542.0 (0.57)"}, "edge_eV": {"r²SCAN, whole hole": 534.0, "r²SCAN, half a hole": 534.18, "LAK, whole hole": 533.91}, "mean_energy_eV": {"r²SCAN, whole hole": 539.39, "r²SCAN, half a hole": 540.13, "LAK, whole hole": 539.32}}, "change_from_the_perfect_film_eV": {"edge": {"r²SCAN, whole hole": 1.91, "r²SCAN, half a hole": 2.12, "LAK, whole hole": 1.93}, "mean energy": {"r²SCAN, whole hole": 0.86, "r²SCAN, half a hole": 1.29, "LAK, whole hole": 0.89}}, "run_times": ["r²SCAN ground state, with core levels and field gradients, in VASP, 2 runs (168 to 169 atoms): 459 to 681 s each on 16 vCPUs (AMD EPYC).", "r²SCAN single point with a core hole, and its absorption at that density, in VASP, 2 runs (168 to 169 atoms): 1,453 to 2,895 s each on 16 vCPUs (AMD EPYC).", "r²SCAN single point with half a core hole, and its absorption at that density, in VASP, 2 runs (168 to 169 atoms): 1,150 to 1,195 s each on 16 vCPUs (AMD EPYC).", "LAK single point with a core hole, and its absorption at that density, in VASP, 2 runs (168 to 169 atoms): 1,285 to 1,632 s each on 16 vCPUs (AMD EPYC).", "LAK ground state, with core levels and field gradients, in VASP, 2 runs (168 to 169 atoms): 498 to 919 s each on 16 vCPUs (AMD EPYC, Intel Xeon)."]}